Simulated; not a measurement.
{"formula": "PrNbO4", "space_group": "C2/c", "property": "refractive index and optical absorption", "method": {"name": "r²SCAN by independent particles, moved to HSE06's gap, without excitons, local fields, phonons or spin–orbit coupling", "program": "our DFT code"}, "notes": ["The 4f electrons of Pr are held in the core, so every transition from or to them is missing, and the real crystal can absorb light below these onsets.", "The onsets share the error of HSE06's gap. In our tests on 35 oxides of early transition metals to which it gave over 4 eV, HSE06's gap was always wider than the measured one, mostly an edge of absorption, by 1.0 eV on average.", "Coordinates of k are in the reciprocal axes of the conventional cell.", "The remaining notes are on the crystal's structure and ground state.", "Pr is calculated as trivalent, with its 4f electrons held in the core, so their moment and levels are left out. Its PAW file is pslibrary's, regenerated with an added f projector that was set by agreement with VASP.", "Pr's filled 4f level can really lie above the anions' bands, and narrow the gap greatly.", "The gap in r²SCAN is usually too narrow, unless a real 4f level lies inside it."], "structure": {"cell": {"a": 7.382, "b": 11.471, "c": 5.237, "beta": 132.08}, "sites": [["Pr", "4e", 0, 0.1281, 0.25], ["Nb", "4e", 0, 0.6097, 0.25], ["O", "8f", 0.1516, 0.2932, 0.6595], ["O", "8f", 0.2419, 0.4658, 0.1787]], "relaxed_in": "r²SCAN", "starting_structure": "a calculated one from the Materials Project"}, "values": {"refractive_index_at_long_wavelengths": 2.07, "electronic_permittivity": 4.28, "refractive_index_at_589_nm": 2.11, "refractive_index_at_589_nm_by_polarisation": {"along b": 2.07, "nearly perpendicular to the bc plane": 2.11, "at 6° from c": 2.16}, "birefringence_at_long_wavelengths": 0.085, "birefringence_at_589_nm": 0.093, "abbe_number": 37, "onset_of_direct_absorption_at_1_per_μm_eV": 5.41, "onset_above_band_gap_eV": 0.07, "onset_of_direct_absorption_at_10_per_μm_eV": 5.81, "direct_absorption_at_589_nm_per_μm": 0, "efficiency_of_an_ideal_solar_cell_0.5_μm_thick_by_direct_absorption_percent": 0.0}, "ground_state": {"method": "r²SCAN", "program": "our DFT code", "energy_above_hull_meV_per_atom": 0, "magnetic_order_without_4f_moments": "none"}, "notes_on_the_results": {"notes": ["Every transition is moved up by 1.05 eV, which makes the least direct gap 5.38 eV, as in HSE06. The band gap in HSE06 is 5.35 eV, and without phonons nothing is absorbed between the two.", "The transition across r²SCAN's least direct gap, at the zone-boundary point k = (0, 1, 0), is weak: its Kane energy 2|p|²/m is 0.93 eV, as a mean over polarisations. The first transition at that point whose mean Kane energy is 1 eV or more lies 0.99 eV higher.", "Some polarisation reaches 1 per μm at 5.38 eV, and at 5.79 eV all of them do, a spread of 0.42 eV. The first polarisation lies at 27° from c and the last along b, 90° apart.", "Up to 12 eV, the mean ε₂, smoothed, has peaks of 5.9 at 6.6 eV and 7.3 at 9.6 eV."], "on_the_method": {"known_error": "We have no test with 4f electrons held in the core, and in our tests on 54 other crystals with direct gaps over 1.2 eV, it missed the refractive index measured below the gap by 3% on average."}}, "run_times": {"this_property": ["Our DFT code, HSE06 single point with band energies (12 atoms, 32 k-points, bands at 7 k-points): 76 s on 16 vCPUs (AMD EPYC).", "Our DFT code, r²SCAN single point with independent-particle optics, 2 runs (12 atoms, 96 k-points): 15 s (1 k-point for the optics, 42 empty bands) and 2.0 min (56 empty bands) on 4 vCPUs (AMD EPYC).", "Together these used 29 vCPU-minutes."]}}